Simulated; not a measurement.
{"formula": "MnUTe3", "space_group": "Cmcm", "property": "electric field gradients and quadrupole couplings", "method": {"name": "r²SCAN+rVV10", "program": "dft", "known_error": "In our tests on 74 crystals, none a known magnet or with a U, 83 quadrupole couplings lay typically 10% from the measured ones, but small ones can be far off, and in four salts with nearly degenerate d orbitals Fe's Mössbauer splittings were mostly 1.6 to 3 times too large."}, "notes": ["The gradients are for atoms at rest. Vzz is the tensor's principal value of largest size. A coupling is the size of eQVzz/h, for the isotope's tabulated quadrupole moment Q (Stone, IAEA, INDC(NDS)-0833, 2021). A site's number counts its element's sites in the structure's order.", "Spin–orbit coupling is left out, which can move the gradients at and beside U and Te. In our tests it moved some heavy elements' by next to nothing, and Bi's in Bi₂Se₃ by over half.", "The gradients are those of the magnetic state, whose order, uneven filling of the orbitals or slight distortion can give a site a gradient or an asymmetry that the structure's symmetry forbids. Where it makes a site's atoms differ, the largest is given. An NQR line leaves out the hyperfine field of that order, which would split it.", "The remaining notes are on the crystal's structure and ground state.", "A partly filled 5f shell has several states in r²SCAN, and a calculation can end in one that is up to 0.1 eV per atom above the lowest, with another gap and another ranking of the magnetic orders. In our tests, r²SCAN's volumes for metals with moments on uranium ran from 4% too small to 7% too large.", "DFT can miss strong correlation in the 5f bands of uranium, so the real states at the Fermi level may be quite different.", "r²SCAN+rVV10 can give a metal moments that are too large, or that the real one lacks, and can choose the wrong order."], "caution": "Some of these results are doubtful; see the notes after them.", "structure": {"cell": {"a": 4.159, "b": 13.37, "c": 10.127}, "sites": [["Mn", "4a", 0, 0, 0], ["U", "4c", 0, 0.2452, 0.25], ["Te", "4c", 0, 0.9183, 0.25], ["Te", "8f", 0, 0.3559, 0.554]], "relaxed_in": "r²SCAN+rVV10", "starting_structure": "a guess, made by putting other elements into another crystal's structure, and relaxing or resizing it with learned potentials"}, "values": {"sites": {"Mn": {"Vzz_1e21_V_per_m2": -2.68, "asymmetry": 0.14, "Vzz_axis": "towards a neighbouring Te", "isotope": "55Mn", "quadrupole_coupling_size_MHz": 21.4, "highest_NQR_line_MHz": 6.4}, "U": {"Vzz_1e21_V_per_m2": null}, "Te1": {"Vzz_1e21_V_per_m2": 6.16, "asymmetry": 0.82}, "Te2": {"Vzz_1e21_V_per_m2": -6.85, "asymmetry": 0.46}}}, "ground_state": {"method": "r²SCAN+rVV10", "program": "dft", "energy_above_hull_meV_per_atom": 24, "magnetic_order": "ferromagnetic"}, "notes_on_the_results": {"notes": ["In 10²¹ V/m², Vzz comes out as +11.2 (asymmetry 0.31) at U. That isn't given as a value, since the f shell may be partly filled, and this calculation can't be relied on for which of its orbitals are filled.", "Among the atoms of Mn, Vzz lies along 2 different directions.", "By Löwdin's projections, Mn's d orbitals hold 5.40 electrons, and dxy + dx²−y² − (dxz + dyz)/2 − dz² is −0.03, with z along the axis of Vzz. These counts move charge from anions to cations, so they compare only between sites with like neighbours, and to about 0.03 electron. A positive imbalance makes Vzz more positive, but uneven p orbitals, which aren't counted, often outweigh it.", "At Te1 and Te2, a coarser mesh of k-points may change the gradient by up to a quarter, or by 0.04 × 10²¹ V/m² where it is small.", "Where the asymmetry is near 1, Vzz's sign and axis say little.", "The remaining notes are on the crystal's structure and ground state.", "The ground state's moments on uranium are the spins alone, without the orbital moments that spin–orbit coupling brings. The real moments on uranium, and their order, may be quite different, and in many such metals they vanish."]}, "run_times": {"this_property": ["r²SCAN+rVV10 single point with electric field gradients, 2 runs (10 atoms, spin-polarised): 1.8 min (750 k-points) and 2.7 min (1,500 k-points) on 16 vCPUs (Intel Xeon).", "r²SCAN+rVV10 single point (10 atoms, 320 k-points, spin-polarised): 61 s on 16 vCPUs (Intel Xeon).", "Together these used 88 vCPU-minutes."]}}